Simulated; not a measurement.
{"formula": "C2H6Cd3I6N2O2", "space_group": "Pnnm", "property": "refractive index and optical absorption", "method": {"name": "r²SCAN+rVV10 by independent particles, moved to HSE06's gap, without excitons, local fields, phonons or spin–orbit coupling", "program": "dft", "known_error": "In our tests on 54 crystals with direct gaps over 1.2 eV, it missed the refractive index measured below the gap by 3% on average, while Abbe numbers were about a quarter too high, and absorption near the edge was often only half the measured."}, "notes": ["Local fields would lower the index and the absorption most for light polarised perpendicular to its chains. If p, d or f levels of I form a band edge, spin–orbit coupling mixes them, which can brighten a weak or forbidden transition, though not one that parity forbids, and can shrink the spread between polarisations.", "The onsets share the error of HSE06's gap. In our tests on 150 semiconductors to which it gave 1 to 4 eV, HSE06 missed the measured gap by 0.3 eV on average, and was up to about 1 eV too narrow in ionic ones.", "The remaining notes are on the crystal's structure and ground state.", "The gap in r²SCAN+rVV10 is typically 20 to 30% too narrow, by our tests.", "With spin–orbit coupling a gap in r²SCAN+rVV10 is usually too narrow, so it needn't be nearer the real one than the gap without."], "caution": "Some of these results are doubtful; see the notes after them.", "values": {"refractive_index_at_long_wavelengths": 2.01, "electronic_permittivity": 4.05, "refractive_index_at_589_nm": 2.09, "refractive_index_at_589_nm_by_polarisation": {"along a": 2.08, "along b": 2.09, "along c": 2.09}, "birefringence_at_long_wavelengths": 0.007, "birefringence_at_589_nm": 0.008, "abbe_number": 18, "onset_of_direct_absorption_at_1_per_μm_eV": 3.83, "onset_above_band_gap_eV": 0.48, "onset_of_direct_absorption_at_10_per_μm_eV": 4.26, "direct_absorption_at_589_nm_per_μm": 0, "efficiency_of_an_ideal_solar_cell_0.5_μm_thick_by_direct_absorption_percent": 0.5}, "structure": {"cell": {"a": 13.899, "b": 15.538, "c": 4.215}, "sites": [["Cd", "2a", 0, 0, 0], ["Cd", "4g", 0.2627, 0.3903, 0], ["C", "4g", 0.0355, 0.3703, 0], ["O", "4g", 0.1006, 0.4259, 0], ["N", "4g", 0.0568, 0.6105, 0], ["H", "4g", 0.053, 0.3014, 0], ["H", "4g", 0.0783, 0.5476, 0], ["H", "4g", 0.1071, 0.6578, 0], ["I", "4g", 0.2146, 0.0281, 0], ["I", "4g", 0.2668, 0.7631, 0], ["I", "4g", 0.4768, 0.3652, 0]], "relaxed_in": "r²SCAN+rVV10", "starting_structure": "a calculated one from the Materials Project"}, "ground_state": {"method": "r²SCAN+rVV10", "program": "dft", "energy_above_hull_meV_per_atom": 62, "magnetic_order": "none"}, "notes_on_the_results": {"notes": ["Every transition is moved up by 0.55 eV, which makes the least direct gap 3.46 eV, as in HSE06. The band gap in HSE06 is 3.35 eV, and without phonons nothing is absorbed between the two.", "The transition across r²SCAN+rVV10's least direct gap, at Γ, is forbidden or nearly so: its Kane energy 2|p|²/m is under 0.01 eV. The first transition at that point whose mean Kane energy is 1 eV or more lies 0.58 eV higher.", "Direct absorption that is under 1 per μm, but can still matter in a thick piece, begins at the least direct gap of 3.46 eV.", "Some polarisation reaches 1 per μm at 3.65 eV, and at 3.99 eV all of them do, a spread of 0.34 eV. By axis, it is first reached at 3.65 eV along a, 3.77 eV along b and 3.99 eV along c. In between, the strongest absorption falls back to 0.82 per μm, at 3.72 eV.", "Up to 10 eV, the mean ε₂, smoothed by 0.1 eV, has peaks of 4.7 at 5.5 eV and 6.9 at 7.1 eV.", "Spin–orbit coupling, which is left out, narrows the least direct gap by 0.16 eV, and may move the onsets by as much.", "The remaining notes are on the crystal's structure and ground state.", "The crystal's relaxation began in space group Pnn2 with 42 atoms in the primitive cell, and ended within 0.03 Å of the higher symmetry of space group Pnnm.", "The ground state's band edges weren't searched for again with spin–orbit coupling, so its gap with that may be too wide."]}, "run_times": {"this_property": ["HSE06 single point with band energies (42 atoms, 10 k-points, bands at 7 k-points): 95 s on 32 vCPUs (Intel Xeon).", "r²SCAN+rVV10 single point with independent-particle optics (42 atoms, 24 k-points, 369 bands, k·p interpolation between the k-points): 3.5 min on 16 vCPUs (Intel Xeon).", "r²SCAN+rVV10 single point with independent-particle optics (42 atoms, 24 k-points, 1 k-point for the optics, 78 empty bands): 2.3 min on 16 vCPUs (Intel Xeon).", "Together these used 2.4 vCPU-hours."]}}